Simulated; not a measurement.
{"formula": "ZnSe2", "space_group": "Pa-3", "property": "large polarons", "method": {"name": "r²SCAN, by Fröhlich's model and Feynman's solution of it, from the band masses, the Born charges and the vibrations at Γ", "program": "dft", "known_error": "In our tests on six simple semiconductors and halides, the electrons' coupling lay within 20% of the value that follows from measurements in five (listed by Devreese, arXiv:cond-mat/0004497) and was half of it in CuCl (whose measured phonon we took from memory), and holes, edges of d or f bands and compounds of Pb, Bi or Po weren't tested."}, "notes": ["Spin–orbit coupling is left out. Where an edge is made of the levels of Se, other than s levels, it can change that carrier's mass severalfold, and the other values change with the mass.", "Masses are in electron masses, at the polar phonons' energy from each band edge, and α is the Fröhlich coupling. The model leaves out short-range forces, which can trap a carrier whatever its α.", "Here k is in the reciprocal vectors of the cell that is given.", "The remaining notes are on the crystal's structure and ground state.", "The gap in r²SCAN is typically 20 to 30% too narrow, by our tests."], "caution": "Some of these results are doubtful; see the notes after them.", "values": {"electron_frohlich_coupling": 0.842, "electron_polaron_binding_meV": 18, "electron_polaron_mass_m_e": 0.51, "hole_frohlich_coupling": 0.974, "hole_polaron_binding_meV": 21, "hole_polaron_mass_m_e": 0.55, "mean_longitudinal_polar_phonon_meV": 21}, "structure": {"cell": {"a": 6.307}, "sites": [["Zn", "4a", 0, 0, 0], ["Se", "8c", 0.3917, 0.3917, 0.3917]], "relaxed_in": "r²SCAN", "starting_structure": "a calculated one from the Materials Project"}, "ground_state": {"method": "r²SCAN", "program": "dft", "energy_above_hull_meV_per_atom": 135, "magnetic_order": "none"}, "notes_on_the_results": {"notes": ["ε∞ is 10.22 and ε₀ is 20.9, and 1/ε∞ − 1/ε₀, as a mean over directions, is 0.0500. The longitudinal polar modes that screen most lie between 19 and 23 meV.", "Electrons, at a point near k = (0.2, 0.2, 0.2): the conductivity mass is 0.44, and α uses ⟨√m⟩² = 0.44. Summed over the polar modes, α is 0.84, and with a mean phonon of 21 meV the length √(ħ/2mω) is 20.0 Å. The polaron is bound by 18.2 meV, and its mass is 0.51.", "Holes, at Γ: the conductivity mass is 0.45, and α uses ⟨√m⟩² = 0.59, over 2 bands. Summed over the polar modes, α is 0.97, and with a mean phonon of 21 meV the length √(ħ/2mω) is 17.3 Å. The polaron is bound by 21.1 meV, and its mass is 0.55. With the band's anisotropy, the coupling is taken to add to the polaron's mass as α = 1.11 would in a round band. By direction and band, the masses run from about 0.20 to 6.0 or more, so one mass stands for them only roughly.", "With so narrow a calculated gap, ε∞ and a light band's mass can be far off, and the polarons' values with them."]}, "run_times": {"this_property": ["r²SCAN DFPT Γ-point phonons, permittivity and Born charges with their ground state (12 atoms, 5×5×5 k-mesh, further k-points of its own for the field's response): 98 s on 4 vCPUs (AMD EPYC 9R45).", "r²SCAN single point with band energies (12 atoms, 54 k-points, bands at 133 k-points): 12 s on 16 vCPUs (AMD EPYC).", "r²SCAN single point with band energies (12 atoms, 54 k-points, bands at 56 k-points): 21 s on 4 vCPUs (AMD EPYC).", "Together these used 11 vCPU-minutes."]}}